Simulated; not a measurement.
{"formula": "Ba2CuMgV2F14", "space_group": "C2/c", "property": "magnetic ground state among collinear orders", "method": {"name": "r²SCAN+U (U = 1 eV on V)", "program": "dft", "known_error": "On oxides and halides with a U in our tests, it told rightly whether a magnet has a net moment or is an antiferromagnet in 158 of 184, missed measured ordered moments by 0.3 μB on average, and gave an order to 10 of 11 that really have none. Its competing phases and elements may have used any of our builds. Put on one zero, their energies agreed within 0.13 meV per atom in nine of ten, but about one magnetic run in fifty ended in another state."}, "notes": ["The moments are spins alone, and a site's is that within a sphere whose radius is about 0.4 of its atom's shortest bond.", "A label such as F2 counts that element's sites, in the structure's order."], "caution": "Some of these results are doubtful; see the notes after them.", "values": {"magnetic_order": "ferrimagnetic", "kind_of_order_is_decided_in_this_method": false, "net_moment_μB_per_formula_unit": 3.0, "magnetisation_T": 0.13, "site_moments_μB": {"Cu": -0.75, "V": 1.5, "F2": -0.05, "F3": -0.03}, "list_of_orders": [{"order": "the ground state's order (spins opposed in all of the Cu–V pairs at 3.58 Å, all at 3.67 Å, none of the V–V pairs at 4.78 Å and all of the Cu–V pairs at 5.56 Å)", "energy_meV_per_magnetic_atom": -18.6}, {"order": "spins opposed in all of the Cu–V pairs at 3.58 Å, all at 3.67 Å, none of the V–V pairs at 4.78 Å and none of the Cu–V pairs at 5.56 Å", "energy_meV_per_magnetic_atom": -18.5}, {"order": "spins opposed in all of the Cu–V pairs at 3.58 Å, all at 3.67 Å, all of the V–V pairs at 4.78 Å and all of the Cu–V pairs at 5.56 Å", "energy_meV_per_magnetic_atom": -18.5}, {"order": "parallel spins", "energy_meV_per_magnetic_atom": 0}]}, "structure": {"cell": {"a": 13.941, "b": 5.202, "c": 14.52, "beta": 92.05}, "sites": [["Ba", "8f", 0.1844, 0.4289, 0.1223], ["Cu", "4a", 0, 0, 0], ["Mg", "4e", 0, 0.9441, 0.25], ["V", "8f", 0.1186, 0.486, 0.3733], ["F", "8f", 0.0044, 0.3835, 0.6633], ["F", "8f", 0.0491, 0.0663, 0.123], ["F", "8f", 0.0767, 0.3042, 0.4862], ["F", "8f", 0.1077, 0.198, 0.2897], ["F", "8f", 0.1391, 0.22, 0.9529], ["F", "8f", 0.1684, 0.2972, 0.7738], ["F", "8f", 0.2533, 0.1013, 0.5919]], "relaxed_in": "r²SCAN+U (U = 1 eV on V)", "starting_structure": "a calculated one from the Materials Project"}, "ground_state": {"method": "r²SCAN+U", "program": "dft", "energy_above_hull_meV_per_atom": 26}, "notes_on_the_results": {"notes": ["By their coarse meshes of k-points, the list's energies can be several meV off.", "The magnetic order is undecided, since the lowest states are too close to rank with confidence. One of them has opposed spins and no net moment, and the values are for another. Spins are opposed in all of the Cu–V pairs at 3.57 Å and in all at 3.67 Å.", "This is the lowest state found from 21 collinear starts. The list's distances and energies, per Cu or V atom, are from rougher runs with fewer k-points, on the structure relaxed from parallel spins. With the two compared states relaxed and with the full k-points, this state lies 20 meV per Cu or V atom below parallel spins. The list leaves out further states, from −18.5 up.", "The electrons with a U may settle in several states, and this is the lowest that a search found in this cell.", "The crystal has moments on Cu, which has no U, and in our tests on such compounds the gap in r²SCAN+U was typically a third of HSE06's."]}}